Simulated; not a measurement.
{"formula": "MoO3", "space_group": "Pnma", "property": "relaxed structure and ground state", "method": {"name": "PBE", "program": "dft", "in_general": "The crystal is relaxed with density functional theory in a plane-wave PAW code, using PBE, a GGA functional, with spin. DFT starts from a learned potential's guess (PET-MAD or PET-OMat) where that lies near the starting structure, and from the starting structure too where the guess goes far. A few collinear magnetic orders are tried wherever a moment survives, and the relaxation keeps the starting symmetry unless such an order lowers it. All this is at 0 K, for perfectly ordered crystals, without zero-point energy, spin–orbit coupling, a Hubbard U or long-range dispersion forces."}, "values": {"volume_Å3_per_atom": 15.22, "density_g_per_cm3": 3.93, "formation_energy_eV_per_atom": -1.914, "band_gap_eV": 1.96, "least_direct_gap_eV": 2.82, "magnetic_order": "none"}, "structure": {"cell": {"a": 16.795, "b": 3.68, "c": 3.94}, "sites": [["Mo", "4c", 0.0901, 0.25, 0.0728], ["O", "4c", 0.0771, 0.25, 0.5154], ["O", "4c", 0.1896, 0.25, 0.0319], ["O", "4c", 0.443, 0.25, 0.4974]], "relaxed_in": "PBE", "starting_structure": "a measured one from the Crystallography Open Database", "before_relaxation": {"space_group": "Pnma", "cell": {"a": 13.86, "b": 3.697, "c": 3.962}, "sites": [["Mo", "4c", 0.1013, 0.25, 0.085], ["O", "4c", 0.0881, 0.25, 0.5211], ["O", "4c", 0.2212, 0.25, 0.0348], ["O", "4c", 0.4361, 0.25, 0.5019]]}}, "measured": ["Measured at an unlisted temperature: a = 13.860 Å, b = 3.697 Å and c = 3.962 Å (Sitepu, Powder Diffraction, 2009; COD 9014987). The relaxed volume is 19.9% larger. In the measured cell, the relaxed fractional coordinates put every atom within 0.44 Å of its measured place."], "notes_on_the_results": {"notes": ["Relaxed MoO₃: space group Pnma, 16 atoms in the primitive cell, 15.22 Å³ per atom, 3.93 g/cm³", "Neighbours: Mo has 6 O (4 at 1.68 to 1.95, 1 at 2.21 and 1 at 2.49 Å) [MoO₆ octahedron, uneven bonds, angles 72 to 106°]. O1 has 2 Mo at 1.76 and 2.21 Å (167° apart). O2 has 1 Mo at 1.68 Å. O3 has 3 Mo (2 at 1.95 and 1 at 2.49 Å, the nearest two 142° apart). The shortest Mo–Mo distance is 3.59 Å.", "The strongest bonds, judged by their lengths, form layers, and the shortest contact between those is O–O at 3.37 Å.", "DFT ends in this structure from a learned potential's guess, which lay near the starting structure.", "Formation energy: −1.914 eV per atom, from bcc Mo (space group Im-3m) and O₂ molecules.", "Magnetism: no moments survive from a start with parallel spins.", "Band gap (PBE): 1.96 eV, indirect, from the zone-boundary point k = (0, 0.5, 0.5) to Γ. The least direct gap is 2.82 eV, at Γ. Here k is in the reciprocal axes of the conventional cell."]}, "run_times": {"this_calculation": ["PBE single point (16 atoms, 50 k-points, spin-polarised): 8 s on 4 vCPUs (AMD EPYC).", "PBE relaxation, 2 runs (16 atoms): 6 s (40 k-points, 2 steps) and 86 s (50 k-points, 31 steps) on 4 vCPUs (AMD EPYC).", "PBE relaxation (16 atoms, 160 k-points, 2 steps): 12 s on 16 vCPUs (Intel Xeon).", "PBE single point with band energies, 3 runs (16 atoms, 40 k-points): from 3 s (bands at 7 k-points) to 16 s (bands at 70 k-points) on 4 vCPUs, summing to 24 s.", "Together these used 11 vCPU-minutes."]}}